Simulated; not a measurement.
{"series": "Conductors on both sides of 1 atomic plane of Ti(0001)", "what_changes": "the conductor, and with it the match of the lattices", "about": "These values are gathered from the members' own records, and the series may have further members that aren't given here. A pair of members is compared in the methods that have both. The methods disagree on it if two put it in opposite orders, each by more than any stated margin, and it's otherwise too close to tell if one is within that margin. Signs are counted likewise. A percentage is null where the mean size is within the margin. Agreement between methods doesn't show that they're right.", "quantities": [{"quantity": "the specific resistance at 300 K, in fΩ m²", "methods_and_checks": ["Landauer transmission at zero bias between perfect leads, by plane-wave DFT, with every method on one structure. The value is 1/G − (1/G₁ + 1/G₂)/2, where G₁ and G₂ are the ballistic conductances of the two leads alone. This method missed its lab check. On sharp joins of 27 pairs of elemental metals, the main method differed from the resistances measured in cold, mostly sputtered multilayers by a factor of 1.8 on average, with 16 too high, and several off by over threefold. A magnet counted by a quarter of the sum of its two spins' resistances. Without the 4 pairs that mix most in those samples the mean factor was 1.6. Where two pairs' measurements differ by over 75%, it ordered them rightly 83% of the time. Through a layer of h-BN it was many orders of magnitude under the one measurement, whose transferred sheet may not have been in clean contact. We found no usable measurement for a conducting liner, a residue or a compound's join."], "members": [{"member": "Cu(111)", "note": "4:3:4 cells of Cu:Ti:Cu, with their closest rows 30° apart and strains of up to 0.4%. The Ti is buckled or distorted, with its atoms 0.6 Å from its crystal's sites on average, and up to 0.8 Å. r²SCAN's resistance is with spin, and with moments of up to 1.1 μB at or near the film. Without spin the same structure has 0.985 fΩ m² (24% less). PBEsol kept moments too, so the value without spin needn't be the truer one. In PBEsol and LDA: some or all of the moments that the run started with faded. The largest moment between the leads is 1.1 μB in r²SCAN, 0.6 μB in PBEsol and 0.0 μB in LDA. Other forms, in r²SCAN: 0.787 (0.09 J/m² higher, and with no moments).", "r²SCAN": 1.3, "PBEsol": 1.01, "LDA": 0.953}, {"member": "Ir(111)", "note": "16:13:16 cells of Ir:Ti:Ir, with their closest rows 14° apart and strains of up to 1.8%. The Ti is buckled or distorted, with its atoms 0.4 Å from its crystal's sites on average, and up to 0.7 Å. Other forms, in r²SCAN: 0.91 (0.01 J/m² higher).", "r²SCAN": 0.989, "PBEsol": 0.92, "LAK": 1.04, "PBEsol+SOC": 0.954}, {"member": "Mo(110)", "note": "15:14:15 cells of Mo:Ti:Mo, with their closest rows 0° apart and strains of up to 0.9%. The Ti is partly rebuilt, with its atoms 0.6 Å from its crystal's sites on average, and up to 1.0 Å.", "r²SCAN": 0.733, "PBEsol": 0.685, "LAK": 0.79}, {"member": "Rh(111)", "note": "16:13:16 cells of Rh:Ti:Rh, with their closest rows 14° apart and strains of up to 1.0%. Other forms, in r²SCAN: 0.885 (0.01 J/m² higher).", "r²SCAN": 0.855, "PBEsol": 0.806, "LAK": 0.903}, {"member": "Ru(0001)", "note": "16:13:16 cells of Ru:Ti:Ru, with their closest rows 14° apart and strains of up to 1.5%. Other forms, in r²SCAN: 0.892 (0.01 J/m² higher).", "r²SCAN": 0.872, "PBEsol": 0.838, "LAK": 0.91}, {"member": "W(110)", "note": "15:14:15 cells of W:Ti:W, with their closest rows 0° apart and strains of up to 1.3%. The Ti is partly rebuilt, with its atoms 0.6 Å from its crystal's sites on average, and up to 1.0 Å. r²SCAN's resistance is with spin, and with moments of up to 0.3 μB at or near the film. Without spin the same structure has 1.17 fΩ m² (within 1%). PBEsol and LDA lost those moments, which may be an artefact of r²SCAN, so the value without spin is the one to compare across methods. In PBEsol and LDA: some or all of the moments that the run started with faded. The largest moment between the leads is 0.3 μB in r²SCAN, 0.0 μB in PBEsol and 0.0 μB in LDA.", "r²SCAN": 1.17, "PBEsol": 1.05, "LDA": 0.982}], "agreement": {"margin": 0.02, "all methods": {"on_each_member's_sign": {"agree": 6, "disagree": 0}, "on_each_pair's_order": {"agree": 13, "disagree": 1, "too_close_to_tell": 1}}, "PBEsol against r²SCAN": {"on_each_member's_sign": {"agree": 6, "disagree": 0}, "on_each_pair's_order": {"agree": 13, "disagree": 1, "too_close_to_tell": 1}, "mean_difference": -0.102, "mean_absolute_difference_as_percent_of_the_mean_size": 10.3, "mean_absolute_difference_in_changes_between_members_as_percent_of_their_mean_size": 38.9}, "LAK against r²SCAN": {"on_each_member's_sign": {"agree": 4, "disagree": 0}, "on_each_pair's_order": {"agree": 5, "disagree": 0, "too_close_to_tell": 1}, "mean_difference": 0.0485, "mean_absolute_difference_as_percent_of_the_mean_size": 5.6, "mean_absolute_difference_in_changes_between_members_as_percent_of_their_mean_size": 7.6}, "LDA against r²SCAN": {"on_each_member's_sign": {"agree": 2, "disagree": 0}, "on_each_pair's_order": {"agree": 0, "disagree": 1}, "mean_difference": -0.268, "mean_absolute_difference_as_percent_of_the_mean_size": 21.7, "mean_absolute_difference_in_changes_between_members_as_percent_of_their_mean_size": 122.3}}}, {"quantity": "the work of adhesion (the least, where several interfaces were parted), in J/m²", "methods_and_checks": ["Plane-wave DFT, at 0 K, with the other methods as single points. Works of adhesion missed our lab check, on 12 similar pairs, nearly all with Cu. Clean cells at 0 K differed from the measurements, most of which were made hot, by 99% of their size on average (10 too high)."], "members": [{"member": "Cu(111)", "note": "4:3:4 cells of Cu:Ti:Cu, with their closest rows 30° apart and strains of up to 0.4%. The Ti is buckled or distorted, with its atoms 0.6 Å from its crystal's sites on average, and up to 0.8 Å.", "r²SCAN": 3.32, "PBEsol": 3.6, "RPBE": 2.77}, {"member": "Ir(111)", "note": "16:13:16 cells of Ir:Ti:Ir, with their closest rows 14° apart and strains of up to 1.8%. The Ti is buckled or distorted, with its atoms 0.4 Å from its crystal's sites on average, and up to 0.7 Å.", "r²SCAN": 5.97, "PBEsol": 6.17, "RPBE": 5.16}, {"member": "Mo(110)", "note": "15:14:15 cells of Mo:Ti:Mo, with their closest rows 0° apart and strains of up to 0.9%. The Ti is partly rebuilt, with its atoms 0.6 Å from its crystal's sites on average, and up to 1.0 Å.", "r²SCAN": 5.13, "PBEsol": 5.38, "RPBE": 4.53}, {"member": "Rh(111)", "note": "16:13:16 cells of Rh:Ti:Rh, with their closest rows 14° apart and strains of up to 1.0%.", "r²SCAN": 5.65, "PBEsol": 5.91, "RPBE": 4.88}, {"member": "Ru(0001)", "note": "16:13:16 cells of Ru:Ti:Ru, with their closest rows 14° apart and strains of up to 1.5%.", "r²SCAN": 5.13, "PBEsol": 5.37, "RPBE": 4.43}, {"member": "W(110)", "note": "15:14:15 cells of W:Ti:W, with their closest rows 0° apart and strains of up to 1.3%. The Ti is partly rebuilt, with its atoms 0.6 Å from its crystal's sites on average, and up to 1.0 Å.", "r²SCAN": 5.47, "PBEsol": 5.65, "RPBE": 4.82}], "agreement": {"margin": 0.05, "all methods": {"on_each_member's_sign": {"agree": 6, "disagree": 0}, "on_each_pair's_order": {"agree": 14, "disagree": 0, "too_close_to_tell": 1}}, "PBEsol against r²SCAN": {"on_each_member's_sign": {"agree": 6, "disagree": 0}, "on_each_pair's_order": {"agree": 14, "disagree": 0, "too_close_to_tell": 1}, "mean_difference": 0.235, "mean_absolute_difference_as_percent_of_the_mean_size": 4.6, "mean_absolute_difference_in_changes_between_members_as_percent_of_their_mean_size": 4.6}, "RPBE against r²SCAN": {"on_each_member's_sign": {"agree": 6, "disagree": 0}, "on_each_pair's_order": {"agree": 14, "disagree": 0, "too_close_to_tell": 1}, "mean_difference": -0.68, "mean_absolute_difference_as_percent_of_the_mean_size": 13.3, "mean_absolute_difference_in_changes_between_members_as_percent_of_their_mean_size": 12.3}}}]}